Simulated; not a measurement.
{"formula": "DyCuPb", "space_group": "P6_3mc", "property": "optical response and colour of a metal", "method": {"name": "r²SCAN", "program": "our DFT code", "known_error": "In our tests on 21 metals, its reflectance near 633 nm missed the measured one by 4 percentage points in the median, but by 19 to 28 in copper, TiN and AuAl₂, and in an earlier test by 38 in VN."}, "notes": ["The spectrum is that of independent particles, without local fields or spin–orbit coupling. The free electrons' damping isn't calculated, but taken as 0.1 eV. The transitions between bands are smeared by 0.1 eV, and their lifetimes, which would smooth peaks and dips, are left out.", "A reflectance is a flat surface's at normal incidence, and the colour is that of its mirror reflection in daylight. They and ε are means over polarisations. The film is free-standing and has that mean ε, and the sunlight is AM1.5G. The sphere is far smaller than the wavelength, and a value for a range is a mean over photon energy.", "r²SCAN puts the filled d bands of Cu too high, so any transitions from them begin too low, in a true metal by some tenths of an eV. The 4f electrons of Dy are held in the core, so every transition from or to them is missing.", "The lowest plasmon is taken as the first energy at which ε₁ rises through zero with an ε₂ under 2, or under 5 if that zero is sharp. The strongest peak of energy loss can lie far higher. Over 8 eV ε₁ often grazes zero, so the plasmon can be many eV wide, and another zero could have counted. Its energy hasn't been tested against measurement.", "The remaining notes are on the crystal's structure and ground state.", "A real form can lie above another if it is made at high pressure or temperature. DFT can also misrank two forms, as r²SCAN puts rutile above anatase, and hcp Co above bcc.", "Dy is calculated as trivalent, with its 4f electrons held in the core, so their moment and levels are left out. Its PAW file is pslibrary's, regenerated with an added f projector that was set by agreement with VASP.", "The ground state's values with spin–orbit coupling are our DFT code's without it, plus the changes that VASP finds in r²SCAN, since our DFT code can't add it with our PAW files that hold 4f electrons in the core."], "values": {"unscreened_plasma_energy_of_free_electrons_eV": 2.03, "least_unscreened_plasma_energy_over_polarisations_eV": 1.38, "polarisation_of_plasmon_and_onset": "across c", "lowest_plasmon_eV": 13.38, "interband_onset_eV": null, "reflectance_percent": {"450 nm": 50, "550 nm": 56, "633 nm": 59, "650 nm": 59}, "permittivity_at_633_nm": {"ε1": 11, "ε2": 36}, "interband_ε2": {"0.5 eV": 2.0, "0.75 eV": 4.3, "1 eV": 22, "1.25 eV": 18, "1.5 eV": 18, "2 eV": 35, "3 eV": 13, "5 eV": 9.7}, "colour_CIELAB": {"L*": 80, "a*": 0, "b*": 7, "C*": 7}, "sunlight_absorbed_by_an_opaque_piece_percent": 48, "daylight_through_a_10_nm_film_percent": 16, "width_of_hyperbolic_range_eV": 0.0, "absorption_of_a_small_sphere_in_water_um2_per_um3": {"400 to 700 nm": 13, "700 to 1350 nm": 2.6}, "mean_interband_ε2_from_800_to_2500_nm": 13}, "structure": {"cell": {"a": 4.567, "c": 7.367}, "sites": [["Dy", "2a", 0, 0, 0], ["Cu", "2b", "1/3", "2/3", 0.1693], ["Pb", "2b", "1/3", "2/3", 0.7697]], "relaxed_in": "r²SCAN", "starting_structure": "a calculated one from the Materials Project"}, "ground_state": {"method": "r²SCAN", "program": "our DFT code", "energy_above_hull_meV_per_atom": 27, "magnetic_order_without_4f_moments": "none"}, "notes_on_the_results": {"notes": ["The free electrons' plasma energy is 2.03 eV (2.3 across c and 1.4 along c). The plasmon is given for light polarised across c, where the crystal conducts best. That polarisation's ε₁ first rises through zero at 0.46 eV, but with an ε₂ of 8.0 that is too damped to count as a plasmon. The lowest zero that is sharp, or has little loss, is the plasmon at 13.38 eV.", "Up to 8 eV, the mean ε₂ of the transitions between bands has local peaks of 36 at 2.0 eV and 17 at 4.0 eV. For light polarised across c, the ε₂ of the transitions between bands is already over 1 at 0.3 eV, the lowest energy that is looked at, so no onset is given. A clear window, in which it stays under 1 just above the plasmon, is looked for only where the plasmon lies under 5 eV.", "At 633 nm, depending on the polarisation, it reflects 57% across c and 63% along c, a contrast of 6 points.", "The absorption of a small sphere of it in water has no strong, clear peak between 0.5 and 5 eV, but rises to 54 μm² per μm³ by 5 eV. The sphere's plasmon needs ε₁ near −3.5 and a small ε₂.", "From 2.16 eV to 3.66 eV, ε₁ is negative for one polarisation and positive for another, and that is the widest of several such stretches. But to count as hyperbolic it has to be larger in size than ε₂ in both, and no such range is 0.05 eV wide. Within that stretch it comes nearest at 2.72 eV, where ε is 4.1 + 15i across c and −7.0 + 15i along c.", "The remaining notes are on the crystal's structure and ground state.", "The crystal lies 27 meV per atom above another structure of this formula, one built by analogy with a form of DyAuPb, in space group F-43m."]}, "run_times": {"this_property": ["Our DFT code, r²SCAN single point with independent-particle optics (6 atoms, 600 k-points, 49 empty bands): 9.1 min on 4 vCPUs (AMD EPYC)."]}}